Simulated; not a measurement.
{"formula": "Cs2NpO2Se2", "space_group": "C2/m", "property": "band gap", "method": {"name": "HSE06, without phonons or spin–orbit coupling", "program": "dft", "known_error": "We have no test on such magnets, and in our tests on four magnetic dioxides of actinides HSE06 missed the measured gap by 0.3 eV on average."}, "notes": ["Whether the gap is direct is judged in the zone of the magnetic cell, which is twice as large as the crystal's primitive cell and folds its bands.", "Spin–orbit coupling, which is left out, splits a partly filled f shell, and may change this gap markedly.", "The remaining notes are on the crystal's structure and ground state.", "A partly filled 5f shell has several states in r²SCAN, and a calculation can end in one that is up to 0.1 eV per atom above the lowest, with another gap and another ranking of the magnetic orders.", "The ground state's moments on neptunium are the spins alone, without the orbital moments that spin–orbit coupling brings. The real moments on neptunium, and their order, may be quite different, or they may vanish.", "r²SCAN puts the filled 5f levels of neptunium too high and the empty ones too low, so the real gap may be much wider than r²SCAN's.", "r²SCAN+rVV10 can choose the wrong magnetic order, or give one to a crystal that really has none."], "structure": {"cell": {"a": 13.637, "b": 4.269, "c": 7.991, "beta": 119.77}, "sites": [["Cs", "4i", 0.1793, 0, 0.7007], ["Np", "2a", 0, 0, 0], ["O", "4i", 0.1467, 0, 0.0637], ["Se", "4i", 0.4594, 0, 0.7385]], "relaxed_in": "r²SCAN+rVV10", "starting_structure": "a calculated one from the Alexandria database"}, "values": {"band_gap_eV": 1.66, "gap_type": "direct", "least_direct_gap_eV": 1.66, "band_gap_with_spin_orbit_eV": null}, "ground_state": {"method": "r²SCAN+rVV10", "program": "dft", "energy_above_hull_meV_per_atom": 105, "band_gap_eV": 1.0, "band_gap_with_spin_orbit_eV": 0.82, "magnetic_order": "antiferromagnetic"}, "notes_on_the_results": {"notes": ["HSE06 with spin–orbit coupling isn't set up here for magnets. The change that the coupling makes in r²SCAN+rVV10 would leave a gap of 1.48 eV, but what it does to this partly filled shell there needn't hold in HSE06."]}, "run_times": {"this_property": ["HSE06 single point with band energies, 2 runs (14 atoms, 3×3×3 k-mesh, bands at 8 k-points, spin-polarised): 17 min each on 16 vCPUs.", "PBEsol+U single point, 2 runs (14 atoms, 8 k-points, spin-polarised): 27 to 38 s each on 4 vCPUs (Intel Xeon).", "PBEsol+U search for the lowest filling of the orbitals (14 atoms, 8 k-points, spin-polarised, light settings): 24 s on 4 vCPUs (Intel Xeon).", "Together these used 9.1 vCPU-hours."]}}